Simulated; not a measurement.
{"formula": "Sr2PdGa3Ge4", "space_group": "P-4m2", "property": "optical response and colour of a metal", "method": {"name": "r²SCAN", "program": "dft", "known_error": "In our tests on 21 metals, its reflectance near 633 nm missed the measured one by 4 percentage points in the median, but by 19 to 28 in copper, TiN and AuAl₂, and in an earlier test by 38 in VN."}, "notes": ["The spectrum is that of independent particles, without local fields or spin–orbit coupling. The free electrons' damping isn't calculated, but taken as 0.1 eV. The transitions between bands are smeared by 0.1 eV, and their lifetimes, which would smooth peaks and dips, are left out.", "A reflectance is a flat surface's at normal incidence, and the colour is that of its mirror reflection in daylight. They and ε are means over polarisations. The film is free-standing and has that mean ε, and the sunlight is AM1.5G. The sphere is far smaller than the wavelength, and a value for a range is a mean over photon energy. The dip is the lowest clear local minimum from 390 to 750 nm, and its place is only rough.", "The lowest plasmon is taken as the first energy at which ε₁ rises through zero with an ε₂ under 2, or under 5 if that zero is sharp. The strongest peak of energy loss can lie far higher. Over 8 eV ε₁ often grazes zero, so the plasmon can be many eV wide, and another zero could have counted. Its energy hasn't been tested against measurement."], "values": {"unscreened_plasma_energy_of_free_electrons_eV": 4.43, "least_unscreened_plasma_energy_over_polarisations_eV": 1.25, "polarisation_of_plasmon_and_onset": "across c", "lowest_plasmon_eV": 13.51, "interband_onset_eV": null, "reflectance_percent": {"450 nm": 50, "550 nm": 56, "633 nm": 57, "650 nm": 56}, "permittivity_at_633_nm": {"ε1": -0.43, "ε2": 21}, "dip_in_reflectance": {"wavelength_nm": 470, "reflectance_percent": 49}, "interband_ε2": {"0.5 eV": 82, "0.75 eV": 50, "1 eV": 32, "1.25 eV": 23, "1.5 eV": 19, "2 eV": 21, "3 eV": 16, "5 eV": 7.4}, "plasmonic_quality_−ε1/ε2_at_633_nm": 0.02, "colour_CIELAB": {"L*": 79, "a*": 0, "b*": 5, "C*": 5}, "sunlight_absorbed_by_an_opaque_piece_percent": 38, "daylight_through_a_10_nm_film_percent": 24, "width_of_hyperbolic_range_eV": 0.1, "absorption_of_a_small_sphere_in_water_um2_per_um3": {"400 to 700 nm": 15, "700 to 1350 nm": 4.7}, "mean_interband_ε2_from_800_to_2500_nm": 37}, "structure": {"cell": {"a": 4.522, "c": 10.273}, "sites": [["Sr", "2g", 0, 0.5, 0.2455], ["Pd", "1a", 0, 0, 0], ["Ga", "1b", 0.5, 0.5, 0], ["Ga", "2g", 0, 0.5, 0.627], ["Ge", "1c", 0.5, 0.5, 0.5], ["Ge", "1d", 0, 0, 0.5], ["Ge", "2g", 0, 0.5, 0.8725]], "relaxed_in": "r²SCAN", "starting_structure": "a calculated one from the Alexandria database"}, "ground_state": {"method": "r²SCAN", "program": "dft", "energy_above_hull_meV_per_atom": 82, "magnetic_order": "none"}, "notes_on_the_results": {"notes": ["The free electrons' plasma energy is 4.43 eV (5.3 across c and 1.3 along c). The plasmon is given for light polarised across c, where the crystal conducts best. That polarisation's ε₁ first rises through zero at 2.61 eV, but with an ε₂ of 13 that is too damped to count as a plasmon. The lowest zero that is sharp, or has little loss, is the plasmon at 13.51 eV.", "For light polarised across c, the ε₂ of the transitions between bands is already over 1 at 0.3 eV, the lowest energy that is looked at, so no onset is given. A clear window, in which it stays under 1 just above the plasmon, is looked for only where the plasmon lies under 5 eV.", "At 633 nm, by axis, ε is −4.2 + 18i across c and 7.2 + 28i along c.", "The absorption of a small sphere of it in water has no strong, clear peak between 0.5 and 5 eV, but rises to 70 μm² per μm³ by 5 eV. The sphere's plasmon needs ε₁ near −3.5 and a small ε₂.", "From 1.06 eV to 1.16 eV the crystal is hyperbolic: ε₁ is negative for one polarisation and positive for another, and in both larger in size than ε₂. The loss matters least at 1.12 eV, where ε is −35 + 30i across c and 22 + 21i along c. Its lower end is set by the positive ε₁, and just beyond it ε is 20 + 20i along c. Its upper end is set by the positive ε₁, and just beyond it ε is 23 + 23i along c."]}, "run_times": {"this_property": ["r²SCAN single point with independent-particle optics (10 atoms, 294 k-points, 147-point k-mesh for the optics, 143 bands, k·p interpolation between the k-points): 1.7 min on 4 vCPUs (Intel Xeon)."]}}